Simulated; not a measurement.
{"formula": "La5Au4In", "space_group": "P4/mmm", "property": "Bader charges", "method": {"name": "r²SCAN, with Bader's analysis of the density", "program": "our DFT code", "known_error": "In our tests on over 100 crystals, our DFT code's and VASP's mean charges of an element differed by 0.01 e in the median, and by about 0.3 e at most, in perchlorates, where our DFT code's match a calculation with all the electrons."}, "notes": ["Sites are numbered by element in the order of the structure's list, and are given only where an element's atoms differ by 0.05 e or more.", "A Bader charge is not an oxidation state: in a salt it's usually smaller, and in an alloy it also counts how the atoms share the space.", "Our own script averages the atoms' charges, and gives any maximum of the density on a bond between two like atoms of a non-metal or metalloid to those atoms.", "Electrons between the atoms, as in an electride, count as an atom's unless the density has a maximum there.", "The values leave out spin–orbit coupling."], "structure": {"cell": {"a": 3.773, "c": 19.401}, "sites": [["La", "1a", 0, 0, 0], ["La", "2g", 0, 0, 0.1951], ["La", "2g", 0, 0, 0.3887], ["Au", "2h", 0.5, 0.5, 0.097], ["Au", "2h", 0.5, 0.5, 0.2903], ["In", "1d", 0.5, 0.5, 0.5]], "relaxed_in": "r²SCAN", "starting_structure": "a calculated one from the Alexandria database"}, "values": {"mean_charges_e": {"La": 1.43, "Au": -1.49, "In": -1.18}, "charges_of_unlike_sites_e": {"La1": 1.5, "La2": 1.5, "La3": 1.33}, "mean_basin_volumes_Å3": {"La": 23.4, "Au": 31.0, "In": 35.0}}, "ground_state": {"method": "r²SCAN", "program": "our DFT code", "energy_above_hull_meV_per_atom": 56, "magnetic_order": "none"}, "run_times": {"this_property": ["Our DFT code, r²SCAN single point with Bader charges (10 atoms, 324 k-points): 20 s on 4 vCPUs (AMD EPYC)."]}}